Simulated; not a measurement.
{"formula": "Ca2VN3", "space_group": "Cmce", "property": "band gap", "method": {"name": "HSE06, without phonons or spin–orbit coupling, but for the values that name the coupling", "program": "dft", "known_error": "In our tests on 150 semiconductors to which it gave 1 to 4 eV, HSE06 missed the measured gap by 0.3 eV on average, and was up to about 1 eV too narrow in ionic ones."}, "caution": "The crystal's structure or ground state is in some doubt; see the notes after the results.", "values": {"band_gap_eV": 2.4, "gap_type": "direct", "valence_top_at": "Γ", "conduction_bottom_at": "Γ", "least_direct_gap_eV": 2.4, "band_gap_with_spin_orbit_eV": 2.4}, "structure": {"cell": {"a": 5.542, "b": 10.52, "c": 11.567}, "sites": [["Ca", "8f", 0, 0.045, 0.1469], ["Ca", "8f", 0, 0.1364, 0.5775], ["V", "8f", 0, 0.2496, 0.8392], ["N", "8e", 0.25, 0.3038, 0.25], ["N", "8f", 0, 0.084, 0.3648], ["N", "8f", 0, 0.1581, 0.966]], "relaxed_in": "r²SCAN", "starting_structure": "a guess, made by putting other elements into another crystal's structure, and relaxing or resizing it with learned potentials"}, "ground_state": {"method": "r²SCAN", "program": "dft", "energy_above_hull_meV_per_atom": 9, "band_gap_eV": 1.74, "magnetic_order": "none"}, "notes_on_the_results": {"notes": ["Spin–orbit coupling doesn't change the gap in r²SCAN on this structure, and so is taken not to change HSE06's.", "The remaining notes are on the crystal's structure and ground state.", "The crystal lies 9 meV per atom above another structure of this formula, a measured one (COD 8100807) in space group C2/c."]}, "run_times": {"this_property": ["HSE06 single point (24 atoms, 32 k-points): 28 s on 16 vCPUs (AMD EPYC).", "r²SCAN+SOC single point with band energies (24 atoms, 32 k-points, with a search for the band edges over many further k-points): 28 s on 16 vCPUs (AMD EPYC).", "Together these used 15 vCPU-minutes.", "Of these, the runs added for a study of the band edges with spin–orbit coupling (methods run: r²SCAN+SOC) used 7.5 vCPU-minutes.", "A calculation may also rest on runs that weren't added for it."]}}